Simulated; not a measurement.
{"formula": "SrGa2O4", "space_group": "P2_1", "property": "relaxed structure and formation energy", "method": {"name": "r²SCAN", "program": "dft", "known_error": "On oxides and halides in our tests, it missed measured formation enthalpies by 0.07 eV per atom and volumes by 1% on average. Its competing phases and elements may have used any of our builds. Put on one zero, their energies agreed within 0.13 meV per atom in nine of ten, but about one magnetic run in fifty ended in another state."}, "notes": ["A learned potential took the relaxation's first steps, and DFT finished it. No distortion of lower symmetry was looked for, except any that an order of spins or orbitals brings, so the crystal may be unstable against one.", "The hull is built from a list of measured and predicted phases of these elements, in the same method. Most of those were relaxed by a learned potential and then loosely by DFT, which in a few left the potential's cell as it was.", "A label such as Sr1 counts that element's sites, in the structure's order.", "The formation energy is relative to fcc Sr (ferromagnetic in r²SCAN, unlike the real metal; the moments lower that metal by about 8 meV per Sr atom), α-Ga and O₂ molecules.", "The gap in r²SCAN is typically 20 to 30% too narrow, by our tests."], "values": {"formation_energy_eV_per_atom": -2.453, "energy_above_hull_meV_per_atom": 7, "cohesive_energy_eV_per_atom": 5.14, "band_gap_eV": 3.72, "gap_is_direct": true, "least_direct_gap_eV": 3.72, "density_g_per_cm3": 4.78, "volume_Å3_per_atom": 14.46, "magnetic_order": "none", "dimensions_of_bonding": 3, "is_polar": true, "nearest_neighbours_Å": {"Ga–O": 1.83, "Sr–O": 2.5}, "neighbours": {"Sr1": "8 O (6 at 2.50 to 2.70 and 2 at 3.12 to 3.15 Å)", "Sr2": "7 O at 2.50 to 3.00 Å [1 more O at 3.50 Å]", "Ga1, Ga2, Ga3 and Ga4": "4 O at 1.83 to 1.86 Å [GaO₄ tetrahedron, angles 99 to 120°]", "O1, O4 and O6": "2 Ga at 1.84 to 1.86 Å (114 to 131° apart) and 2 Sr (1 at 2.50 to 2.54 and 1 at 3.00 to 3.15 Å)", "O2, O3, O7 and O8": "2 Ga at 1.83 to 1.86 Å (116 to 132° apart) and 2 Sr at 2.50 to 2.74 Å", "O5": "2 Ga at 1.83 Å (121° apart) and 1 Sr at 2.52 Å"}, "shortest_distances_of_other_pairs_Å": {"Ga–Ga": 3.1, "Sr–Ga": 3.27, "Sr–Sr": 3.85}, "lowest_mixture_of_other_formulas": [{"formula": "Sr3Ga4O9", "space_group": "P-1", "share_of_atoms": 0.571, "formation_energy_eV_per_atom": -2.548, "structure_is_from": "the Materials Project"}, {"formula": "SrGa4O7", "space_group": "C2/c", "share_of_atoms": 0.429, "formation_energy_eV_per_atom": -2.302, "structure_is_from": "the Materials Project"}], "energy_above_that_mixture_meV_per_atom": -10}, "measured": ["Measured on SrGa2O4 (phase not stated): optical gap 4.7 eV (optical absorption).", "Measured on SrGa2O4 (P21/c): volume 14.42 Å³/atom (diffraction)."], "structure": {"cell": {"a": 5.316, "b": 8.984, "c": 8.496, "beta": 93.77}, "sites": [["Sr", "2a", 0.1964, 0, 0.0361], ["Sr", "2a", 0.2459, 0.008, 0.49], ["Ga", "2a", 0.1927, 0.6756, 0.3242], ["Ga", "2a", 0.2239, 0.6726, 0.7159], ["Ga", "2a", 0.2694, 0.3449, 0.2024], ["Ga", "2a", 0.2942, 0.333, 0.8094], ["O", "2a", 0.0627, 0.7931, 0.852], ["O", "2a", 0.0894, 0.4841, 0.7298], ["O", "2a", 0.0961, 0.7361, 0.5201], ["O", "2a", 0.1165, 0.1568, 0.7898], ["O", "2a", 0.3419, 0.4925, 0.3469], ["O", "2a", 0.3694, 0.4075, 0.0103], ["O", "2a", 0.3944, 0.8293, 0.2699], ["O", "2a", 0.4293, 0.1685, 0.2643]], "relaxed_in": "r²SCAN", "before_relaxation": {"source": "a guess, made by putting other elements into another crystal's structure, and relaxing or resizing it with learned potentials", "space_group": "P2_1", "cell": {"a": 5.278, "b": 9.015, "c": 8.563, "beta": 93.58}, "sites": [["Sr", "2a", 0.1979, 0, 0.035], ["Sr", "2a", 0.2415, 0.0052, 0.4907], ["Ga", "2a", 0.1969, 0.6759, 0.3222], ["Ga", "2a", 0.2263, 0.6737, 0.7115], ["Ga", "2a", 0.2662, 0.3455, 0.2045], ["Ga", "2a", 0.2897, 0.3357, 0.8118], ["O", "2a", 0.0723, 0.801, 0.8431], ["O", "2a", 0.0879, 0.4874, 0.7317], ["O", "2a", 0.0946, 0.7343, 0.5165], ["O", "2a", 0.1082, 0.1615, 0.7965], ["O", "2a", 0.3444, 0.493, 0.3467], ["O", "2a", 0.3628, 0.4084, 0.0122], ["O", "2a", 0.3992, 0.8306, 0.2706], ["O", "2a", 0.4243, 0.169, 0.2662]]}}, "notes_on_the_results": {"notes": ["Through its 8 O, Sr1 shares a face with 1 Sr, edges with 5 Ga, and corners with 5 Sr and 6 Ga. Through its 7 O, Sr2 shares a face with 1 Sr, edges with 3 Ga, and corners with 3 Sr and 8 Ga. Through their 4 O, Ga1 and Ga3 each share edges with 2 Sr, and corners with 3 Sr and 4 Ga (Ga–O–Ga 114 to 132°). Through their 4 O, Ga2 and Ga4 each share edges with 2 Sr, and corners with 4 Sr and 4 Ga (Ga–O–Ga 114 to 132°).", "The crystal lies 7 meV per atom above another structure of this formula, one from the Materials Project in space group P2_1/c. That structure has a formation energy of −2.460 eV per atom and 14.1 Å³ per atom, and is listed with 56 atoms in its primitive cell. On its own mesh of k-points, that structure's gap is 3.4 eV in r²SCAN. The Materials Project or the COD lists a sample in that space group.", "No moments survive from a start with parallel spins.", "The band gap is direct, at Γ."]}, "run_times": {"relaxation_and_ground_state": ["The learned potential PET-MAD, first guess at the structure, which DFT may not use (28 atoms): 18 s on 4 vCPUs (AMD EPYC).", "r²SCAN single point, 2 runs (28 atoms): 15 s (24 k-points, spin-polarised) and 24 s (108 k-points) on 16 vCPUs (AMD EPYC).", "r²SCAN relaxation (28 atoms, 24 k-points, 4 steps): 11 s on 16 vCPUs (AMD EPYC).", "r²SCAN single point with band energies (28 atoms, 24 k-points, bands at 66 k-points): 29 s on 16 vCPUs (AMD EPYC).", "r²SCAN single point with band energies (28 atoms, 24 k-points, bands at 5 k-points): 26 s on 4 vCPUs (AMD EPYC).", "Together these used 24 vCPU-minutes."]}}